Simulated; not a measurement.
{"formula": "C9H10HoNO9", "space_group": "P-1", "property": "orbital make-up of the electronic states", "method": {"name": "r²SCAN+rVV10, with Löwdin's projections of the states", "program": "our DFT code", "known_error": "In our tests on 61 crystals, our DFT code and VASP agreed within 0.05 eV on a centre and 1 point on a share nine times in ten, but another choice of orbitals often changes a share by 10 to 60% of itself, and typically moves a centre by 0.1 eV, or by 0.3 for an early metal's d and 0.7 for a metal's p."}, "notes": ["Our DFT code projects the states on free atoms' orbitals, made orthogonal by Löwdin's method, and our own script averages over energy, so counts and shares are approximate.", "A shell's centre is the mean energy of the middle 80% of its filled states, over all its element's atoms, and its marks are the means around their 10% and 90% points. Its count includes its share of the bonds, so a formally empty shell has one too.", "Energies are from the valence-band top, and states are counted down to −12 eV. A shell may have gaps between its marks, so its centre is a mean and needn't be a level. Weight in a distant band can pull a mark far out, and the centre too.", "The shares of the highest filled and the lowest empty state are means over any states that are degenerate with them. Those within 0.3 eV can differ, since a flatter band nearby can outweigh that state.", "The rest of the states lies in shells that aren't named, such as most elements' outer s, or in no orbital, as between the atoms. Most metals' empty p shells aren't projected on, so their neighbours' counts and shares take in part of that weight.", "The d shell of Ho is wide enough to take in part of the neighbours' states, so its weight in the filled states can be too high.", "The remaining notes are on the crystal's structure and ground state.", "Ho is calculated as trivalent, with its 4f electrons held in the core, so their moment and levels are left out. Its PAW file is pslibrary's, regenerated with an added f projector that was set by agreement with VASP.", "The gap in r²SCAN+rVV10 is usually too narrow, but the 4f levels that are left out, above all Pr's and Tb's, can really lie inside a wide gap, and make the real one narrower still."], "caution": "Some of these results are doubtful; see the notes after them.", "values": {"filled_shells": {"N 2p": {"electrons_per_atom": 3.7, "centre_eV": -6.49, "lower_mark_eV": -10.9, "upper_mark_eV": -1.8}, "H 1s": {"electrons_per_atom": 0.5, "centre_eV": -6.13, "lower_mark_eV": -9.2, "upper_mark_eV": -3.6}, "Ho 5d": {"electrons_per_atom": 1.2, "centre_eV": -4.7, "lower_mark_eV": -8.1, "upper_mark_eV": -1.7}, "C 2p": {"electrons_per_atom": 2.4, "centre_eV": -5.45, "lower_mark_eV": -10.0, "upper_mark_eV": -1.6}, "O 2p": {"electrons_per_atom": 4.7, "centre_eV": -3.91, "lower_mark_eV": -7.8, "upper_mark_eV": -1.2}}, "shares_within_0.3_eV_of_the_valence_band_top_percent": {"C 2p": 64, "O 2p": 27, "N 2p": 6, "H 1s": 2, "the rest": 1}, "shares_within_0.3_eV_of_the_conduction_band_bottom_percent": {"C 2p": 60, "O 2p": 24, "N 2p": 9, "H 1s": 2, "Ho 5d": 1, "the rest": 4}, "shares_of_the_highest_filled_state_percent": {"C 2p": 60, "O 2p": 31, "N 2p": 6, "H 1s": 2, "the rest": 1}, "shares_of_the_lowest_empty_state_percent": {"C 2p": 65, "O 2p": 18, "N 2p": 9, "Ho 5d": 2, "H 1s": 1, "the rest": 4}}, "structure": {"cell": {"a": 7.155, "b": 8.399, "c": 10.31, "alpha": 106.22, "beta": 98.81, "gamma": 94.37}, "sites": [["N", "2i", 0.1751, 0.0456, 0.4164], ["H", "2i", 0.0248, 0.6405, 0.6343], ["H", "2i", 0.0317, 0.7373, 0.2618], ["H", "2i", 0.1041, 0.0446, 0.3218], ["H", "2i", 0.1627, 0.501, 0.6127], ["H", "2i", 0.1779, 0.6351, 0.3599], ["H", "2i", 0.2757, 0.7379, 0.2525], ["H", "2i", 0.3381, 0.3197, 0.727], ["H", "2i", 0.3403, 0.7879, 0.5881], ["H", "2i", 0.4188, 0.453, 0.1011], ["H", "2i", 0.4013, 0.3455, 0.198], ["Ho", "2i", 0.2613, 0.7424, 0.9075], ["C", "2i", 0.0319, -0.0011, 0.0743], ["C", "2i", 0.0884, 0.4622, 0.0245], ["C", "2i", 0.1733, 0.7433, 0.3216], ["C", "2i", 0.2133, 0.1999, 0.5141], ["C", "2i", 0.2203, 0.8997, 0.4385], ["C", "2i", 0.3042, 0.2015, 0.6469], ["C", "2i", 0.3072, 0.9026, 0.5674], ["C", "2i", 0.3475, 0.0552, 0.6724], ["C", "2i", 0.4361, 0.0574, 0.8153], ["O", "2i", 0.0544, 0.9199, 0.8365], ["O", "2i", 0.066, 0.3591, 0.0886], ["O", "2i", 0.1357, 0.6023, 0.6805], ["O", "2i", 0.1651, 0.3273, 0.4817], ["O", "2i", 0.1651, 0.9166, 0.096], ["O", "2i", 0.2432, 0.5137, -0.0043], ["O", "2i", 0.4464, 0.918, 0.8382], ["O", "2i", 0.5049, 0.5876, 0.8292], ["O", "2i", 0.4948, 0.1966, 0.902]], "relaxed_in": "r²SCAN+rVV10", "starting_structure": "a measured one from the Crystallography Open Database"}, "ground_state": {"method": "r²SCAN+rVV10", "program": "our DFT code", "energy_above_hull_meV_per_atom": 114, "magnetic_order_without_4f_moments": "none"}, "notes_on_the_results": {"notes": ["What a shell has below the lowest energy that is counted, as in the 2s bands of N, O and F, is left out, so its count can be short. That limit may run through a band here, so the marks and centres of N 2p may depend on it.", "The remaining notes are on the crystal's structure and ground state.", "Its volume ends 8% smaller than in the measured structure from which it began. The calculation leaves out thermal and zero-point expansion."]}, "run_times": {"this_property": ["Our DFT code, r²SCAN+rVV10 single point with density of states (60 atoms, 36 k-points, 336-point k-mesh for the density of states): 3.5 min on 16 vCPUs (AMD EPYC)."]}}